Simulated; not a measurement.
{"formula": "Y6CrGe2S14", "space_group": "P1", "property": "band gap and magnetic moments under pressure", "method": {"name": "r²SCAN, from cells of slightly less and more volume with the shape and atoms relaxed, at 0 K", "program": "dft", "known_error": "In our tests of r²SCAN on nine mostly stiff crystals without moments, the gap's dE/d ln V was on average 1.0 eV from the measured one and its dE/dP 7 meV per GPa, though a soft crystal's error per GPa can be many times that, and those tests say nothing of a magnet's slopes."}, "notes": ["The remaining notes are on the crystal's structure and ground state.", "r²SCAN can choose the wrong magnetic order, or give one to a crystal that really has none."], "caution": "Some of these results are doubtful; see the notes after them.", "values": {"gap_slope_with_pressure_meV_per_GPa": -3.8, "gap_slope_with_log_volume_eV": 0.23, "least_direct_gap_slope_with_log_volume_eV": null, "log_moment_slope_with_log_volume": 0.05, "hydrostatic_bulk_modulus_GPa": 61.7}, "structure": {"cell": {"a": 5.897, "b": 9.684, "c": 9.783, "alpha": 60.57, "beta": 89.49, "gamma": 89.98}, "sites": [["Y", "1a", 0, 0, 0], ["Y", "1a", 0.0007, 0.5028, 0.9211], ["Y", "1a", 0.492, 0.6438, 0.1419], ["Y", "1a", 0.4914, 0.7239, 0.5634], ["Y", "1a", 0.4941, 0.2177, 0.64], ["Y", "1a", 0.9953, 0.0859, 0.414], ["Cr", "1a", 0.8036, 0.865, 0.7743], ["Ge", "1a", 0.4229, 0.1938, 0.1124], ["Ge", "1a", 0.9138, 0.5305, 0.4463], ["S", "1a", 0.0387, 0.1076, 0.6816], ["S", "1a", 0.0411, 0.7663, 0.6316], ["S", "1a", 0.0559, 0.7067, 0.0396], ["S", "1a", 0.2629, 0.9568, 0.2553], ["S", "1a", 0.2636, 0.3434, 0.1999], ["S", "1a", 0.2673, 0.2852, 0.8769], ["S", "1a", 0.2864, 0.5266, 0.4508], ["S", "1a", 0.5565, 0.0167, 0.52], ["S", "1a", 0.5723, 0.9601, 0.923], ["S", "1a", 0.5731, 0.6222, 0.8788], ["S", "1a", 0.7563, 0.3838, 0.3554], ["S", "1a", 0.756, 0.7674, 0.3046], ["S", "1a", 0.7545, 0.4383, 0.6818], ["S", "1a", 0.7948, 0.1974, 0.1097]], "relaxed_in": "r²SCAN", "starting_structure": "a calculated one from the Materials Project"}, "ground_state": {"method": "r²SCAN", "program": "dft", "energy_above_hull_meV_per_atom": 16, "band_gap_eV": 0.62, "magnetic_order": "antiferromagnetic"}, "notes_on_the_results": {"notes": ["With 2% less and more volume (steps of 0.02 in ln V), and the shape and atoms relaxed, in the same magnetic order, the pressure changes by +1.28 and −1.19 GPa, which is a bulk modulus of 61.7 GPa. Each 1% of volume changes a by 0.76%, b by 0.11% and c by 0.13%, and the angles too.", "The r²SCAN gap changes by −6 meV when squeezed and by +3 meV when stretched, so dE/d ln V is 0.23 eV and dE/dP is −3.8 meV per GPa. The two sides differ, so that slope is rough.", "The least direct gap changes by −10 meV when squeezed and by −20 meV when stretched. Those make no single slope. The squeezed side alone gives a dE/d ln V of 0.49 eV and the stretched side −1.00, and neither counts as a result.", "The integral of the spin density's size, which is 0.19 μB per atom, changes by −0.09% when squeezed and by +0.10% when stretched, so d ln m/d ln V is 0.05.", "A slope of under 1 eV in the volume is within the method's error, so even its sign is unsure.", "The remaining notes are on the crystal's structure and ground state.", "Without a U, the gap in r²SCAN of a compound with moments on an open d shell can be several times too narrow."]}, "run_times": {"this_property": ["r²SCAN relaxation in a fixed cell, 11 runs (46 atoms, 48 k-points, spin-polarised): from 92 s (3 steps) to 5.1 min (6 steps) on 16 vCPUs, summing to 37 min.", "r²SCAN single point with band energies, 3 runs (46 atoms, 48 k-points, bands at 73 k-points, spin-polarised): 3.4 to 4.5 min each on 16 vCPUs (AMD EPYC), summing to 12 min.", "Together these used 13 vCPU-hours."]}}